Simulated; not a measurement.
{"formula": "Fe7SnN2", "space_group": "P4/mmm", "property": "magnetic moments under pressure", "method": {"name": "r²SCAN, from cells of slightly less and more volume with the shape and atoms relaxed, at 0 K", "program": "dft", "known_error": "In our tests of r²SCAN on three strongly magnetic metals, the net moment's fall with pressure was within 12% of the measured one in two of them, but three times too small in YFe₂, and in 29 crystals whose d ln m/d ln V was 1 or more, another meta-GGA found no magnetic order in half, and typically differed by a factor of two in the rest."}, "notes": ["The values leave out spin–orbit coupling.", "The remaining notes are on the crystal's structure and ground state.", "The search of magnetic orders also led to another form, with space group P4/mmm and 11.73 Å³ per atom, which is 5 meV per atom lower.", "r²SCAN can give a metal moments that are too large, or that the real one lacks, and can choose the wrong order."], "caution": "Some of these results are doubtful; see the notes after them.", "values": {"log_moment_slope_with_log_volume": 0.6, "hydrostatic_bulk_modulus_GPa": 181}, "structure": {"cell": {"a": 3.87, "c": 7.703}, "sites": [["Fe", "1a", 0, 0, 0], ["Fe", "1b", 0, 0, 0.5], ["Fe", "1c", 0.5, 0.5, 0], ["Fe", "4i", 0, 0.5, 0.2364], ["Sn", "1d", 0.5, 0.5, 0.5], ["N", "2g", 0, 0, 0.2478]], "relaxed_in": "r²SCAN", "starting_structure": "a calculated one, made by putting other elements into a structure from the Materials Project or the Crystallography Open Database and relaxing it with the learned potential PET-OMat"}, "ground_state": {"method": "r²SCAN", "program": "dft", "energy_above_hull_meV_per_atom": 94, "magnetic_order": "ferromagnetic"}, "notes_on_the_results": {"notes": ["With 2% less and more volume (steps of 0.02 in ln V), and the shape and atoms relaxed, in the same magnetic order, the pressure changes by +3.80 and −3.44 GPa, which is a bulk modulus of 181 GPa. Each 1% of volume changes a by 0.34% and c by 0.32%.", "The integral of the spin density's size, which is 1.97 μB per atom, changes by −1.17% when squeezed and by +1.23% when stretched, so d ln m/d ln V is 0.60. The net moment changes by −0.152 and +0.151 μB per formula unit.", "Its elastic constants didn't settle whether the structure is mechanically stable, and these results are for it with its symmetry kept."]}, "run_times": {"this_property": ["r²SCAN relaxation in a fixed cell, 7 runs (10 atoms, 810 k-points, spin-polarised): from 16 s to 37 s (both of those: 4 steps) on 16 vCPUs, summing to 3.0 min."]}}